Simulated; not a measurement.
{"formula": "ZnBeSe2", "space_group": "P3m1", "property": "orbital make-up of the electronic states", "method": {"name": "r²SCAN, with Löwdin's projections of the states", "program": "our DFT code", "known_error": "In our tests on 61 crystals, our DFT code and VASP agreed within 0.05 eV on a centre and 1 point on a share nine times in ten, but another choice of orbitals often changes a share by 10 to 60% of itself, and typically moves a centre by 0.1 eV, or by 0.3 for an early metal's d and 0.7 for a metal's p."}, "notes": ["Our DFT code projects the states on free atoms' orbitals, made orthogonal by Löwdin's method, and our own script averages over energy, so counts and shares are approximate.", "A shell's centre is the mean energy of the middle 80% of its filled states, over all its element's atoms, and its marks are the means around their 10% and 90% points. Its count includes its share of the bonds, so a formally empty shell has one too.", "In our tests against measurement (in arXiv:1505.05245 and arXiv:2007.11150), r²SCAN put the d states of Zn and Cd 1.6 to 3.2 eV too high.", "Energies are from the valence-band top, and states are counted down to −17 eV. A shell may have gaps between its marks, so its centre is a mean and needn't be a level. Weight in a distant band can pull a mark far out, and the centre too.", "The shares of the highest filled and the lowest empty state are means over any states that are degenerate with them. Those within 0.3 eV can differ, since a flatter band nearby can outweigh that state.", "These states are calculated without spin–orbit coupling, which would split Se 4p.", "The remaining notes are on the crystal's structure and ground state.", "The gap in r²SCAN is typically 20 to 30% too narrow, by our tests."], "caution": "Some of these results are doubtful; see the notes after them.", "structure": {"cell": {"a": 3.819, "c": 6.321}, "sites": [["Zn", "1a", 0, 0, 0], ["Be", "1b", "1/3", "2/3", 0.496], ["Se", "1a", 0, 0, 0.3854], ["Se", "1b", "1/3", "2/3", 0.8489]], "relaxed_in": "r²SCAN", "starting_structure": "a calculated one from the Alexandria database"}, "values": {"filled_shells": {"Zn 3d": {"electrons_per_atom": 10.0, "centre_eV": -6.6, "lower_mark_eV": -6.8, "upper_mark_eV": -6.0}, "Se 4p": {"electrons_per_atom": 4.8, "centre_eV": -2.86, "lower_mark_eV": -5.5, "upper_mark_eV": -1.1}}, "shares_within_0.3_eV_of_the_valence_band_top_percent": {"Se 4p": 92, "Zn 3d": 5, "the rest": 3}, "shares_within_0.3_eV_of_the_conduction_band_bottom_percent": {"Se 4p": 6, "the rest": 94}, "shares_of_the_highest_filled_state_percent": {"Se 4p": 93, "Zn 3d": 5, "the rest": 1}, "shares_of_the_lowest_empty_state_percent": {"Se 4p": 3, "the rest": 97}}, "ground_state": {"method": "r²SCAN", "program": "our DFT code", "energy_above_hull_meV_per_atom": 48, "magnetic_order": "none"}, "notes_on_the_results": {"notes": ["The rest of the states lies in shells that aren't named, such as most elements' outer s, or in no orbital, as between the atoms. At the conduction-band bottom it is so large that the named shells are a poor description. Most metals' empty p shells aren't projected on, so their neighbours' counts and shares take in part of that weight."]}, "run_times": {"this_property": ["Our DFT code, r²SCAN single point with density of states (4 atoms, 256 k-points, 2,601-point k-mesh for the density of states): 19 s on 4 vCPUs (AMD EPYC)."]}}